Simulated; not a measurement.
{"property": "capture of carriers at a defect's level", "host": "α-quartz SiO₂", "formula": "SiO2", "space_group": "P3_221", "defect": "C on a site of O next to an interstitial Li", "symbol": "C_O–Li_i", "level": "(+1/0)", "method": "Every value is calculated by DFT, and not measured, in our plane-wave PAW DFT code. Each is under its method's name: the screened hybrid HSE06; DD-r²SCAN, which is r²SCAN with a share of 1/ε∞ = 0.417 of unscreened exact exchange; the middle-range hybrid HISS; or plain r²SCAN, whose gap is too narrow. The cell has 144 sites, on r²SCAN's lattice, with one mean-value k-point and smooth cutoffs centred on 510 eV (HSE06 and HISS) and 540 eV (DD-r²SCAN and r²SCAN). Each charge's start came from a search of many sites, shapes and spins in r²SCAN and HSE06, on an earlier build. HSE06 relaxed those starts. To find two states that a downhill path joins, one charge's structure is then given the other charge and relaxed. Each method relaxed both states at those spins, and followed each along the line through the minima, with closed shells kept unpolarised. Lower electronic states were searched for at both minima's structures, and not at the other points. The points take a looser SCF tolerance than the default, which moved a test's energy by under 0.2 meV. Where the carrier leaves its orbital on the defect, the difference of the two curves is extended as a straight line. Levels have Kumagai and Oba's correction (Phys. Rev. B 89, 195205), and count from that method's own band edges. The ions beyond the cell are added, as a second vibration that a point charge displaces, to the relaxation energies, Huang–Rhys factors, light, barriers and cross-sections. Cross-sections follow Alkauskas, Yan and Van de Walle (Phys. Rev. B 90, 075202), on each method's anharmonic curves. All take HSE06's electron–phonon coupling with the bands within 26 meV of the edge, uncorrected for the cell's charge, and a point charge's Sommerfeld factor at HSE06's harmonic mean mass. That analysis is by our own code. There is no spin–orbit coupling, dispersion term, vibrational entropy or narrowing of the gap by vibrations.", "lab_check": {"result": "This kind missed most of the marks that were set before it was compared with measurements. Only its levels passed. The figures are HSE06's, mostly for Si, Ge and GaN, and no gate oxide or silicon nitride was checked.", "levels": "Passed in HSE06 and DD-r²SCAN, and missed in the other two. 55 of 57 were found, and missed by 0.13 eV on average (10% of the gap), and by up to 0.67. DD-r²SCAN's missed by 0.13, HISS's by 0.18 and r²SCAN's by 0.28. Differences within a host missed by 0.14 eV, which is 90% of their mean size, though those over 0.2 eV had the right sign in 93% of pairs. The only three in oxides (Ga₂O₃ and ZnO) were all about 0.4 eV too shallow (34 to 71% of their depth). HSE06's gaps of GaN and AlN are 8% too narrow, and the other hybrids' 5 to 16% too wide. Oxides' gaps may be further off.", "relaxation_energies": "Missed. 20 were too large by 0.17 eV on average (53% of the measured mean), as an offset and not a factor, and the other hybrids' were larger still. In GaN about 0.07 eV of that comes from how the measured ones are defined. Changes within a host were good to 28%, and those over 0.1 eV had the right sign in 96% of pairs. Ten phonon energies were 37% too low, largely as they leave out the ions beyond the cell.", "light": "Missed. All 16 energies were too low, by 0.45 eV on average (17%; DD-r²SCAN's missed by 12% and HISS's by 11%) and by up to 1.3 in ZnO, though changes over 0.2 eV within a host all had the right sign. Ten widths in GaN were within 11% on average, but their order was unreliable.", "cross_sections": "Missed badly. 30 of 44 got a value. The 16 that release under three times their relaxation energy were off by a median factor of 10, and by up to 10⁵. The other 14 were off by a median factor of about 6,000, and by up to 10¹⁰ or more, nearly all too low, as were all 7 at attractive centres.", "barriers": "Missed. The cross-sections' own had a value for only 11, which missed by 0.02 eV on average, or as much as their size. Of the 16 classical barriers on the curves, 8 were under 0.1 eV, and the rest were 0.12 to 2.3 eV. So a high barrier or a small cross-section here doesn't show that the real capture is slow."}, "known_error": "A random sample, of 69 levels of 25 defects, was repeated in HSE06 in a cell about twice as large, at one k-point. In gaps over 2 eV the levels moved by 0.3% of the gap on average, the relaxation energies by 1.5% of their mean and the barriers by 5% of theirs. In narrower gaps those were 1.3%, 7% and 27%, the last mostly in a few cases. Cross-sections typically moved under twofold, but at worst by over 10⁵ (in Ge). By the later, fuller set of those repeats, about one in nine distances between the minima, and one in seven Huang–Rhys factors, moved by 10% or more. Searching 26 crossings in all coordinates changed their barriers by about 20% of their mean, and lowered 5 by over 0.1 eV. In a small cell, VASP's HSE06 repeated 172 sums of the two relaxation energies to 0.3% of their mean in the wider gaps, and to 0.5% in the narrower. In one more it ended in another electronic state, and was 55% higher. A barrier that rests on an extended curve is rough. Searching 61 defects again, with three times the random moves, found a lower state at 7 of their 183 stable charges (4%).", "definitions": "Q is the mass-weighted distance along the straight line from the higher charge's minimum (x = 0) to the lower's (x = 1). A charge's relaxation energy is its energy at the other's structure above its own minimum. Its phonon energy is from the cell's curvature along Q about that minimum, and its Huang–Rhys factor counts the phonons in its relaxation. A barrier on the curves is the least classical energy at which the two states meet, with the carrier at its band's edge. Tunnelling or a crossing off the line can make a real activation energy far lower, and a repulsive centre's field adds to it. Marcus's is (released − λ)²/4λ, for the mean relaxation energy λ, where the two are within twofold. A capture is inverted if it releases more than the final charge's relaxation energy. Light's energies are vertical ones, between the level and that band's edge. They're given where they lie in the gap and both charges keep the carrier on the defect, and don't show that it glows. A width is at half height, for a Gaussian. It takes one vibration along the line for all those in the cell, and so is narrower than they would give wherever soft and stiff ones both take part. A cross-section is for direct capture by many phonons alone, into one final structure, and is the coefficient over √(3kT/m), with the density-of-states mass. It leaves out capture through excited or hydrogen-like states, other vibrations, Auger capture and light, so a real one can be far larger. The carrier is taken to be in its band, though many oxides trap holes by themselves. A host's atom between the sites, with an empty site beside it, has sometimes just swung aside by about 1 Å, with its bonds whole. A small v is a vacancy.", "notes_with_values_in_HSE06_unless_they_name_another_method": ["Some of these results are doubtful; see the notes after them."], "band_gap_eV": {"HSE06": 7.82, "DD-r²SCAN": 10.58, "HISS": 8.97, "r²SCAN": 6.61}, "level_above_valence_band_eV": {"HSE06": 3.43, "DD-r²SCAN": 5.28, "HISS": 4.23, "r²SCAN": 2.58}, "distance_between_the_minima_u½Å": {"HSE06": 1.87, "DD-r²SCAN": 1.8, "HISS": 1.86, "r²SCAN": 1.83}, "longest_move_of_an_atom_Å": {"HSE06": 0.24, "DD-r²SCAN": 0.21, "HISS": 0.23, "r²SCAN": 0.23}, "part_of_each_relaxation_energy_from_ions_beyond_the_cell_eV": 0.33, "states": [{"charge": 1, "net_spin_μB": 2, "structure_in_HSE06": "One Li lies between the sites, with 3 O at 1.90 to 1.99 Å, 1 C at 2.29 Å and 1 Si at 2.58 Å. One C lies on a 2-fold site of O, with 2 Si at 1.81 Å and 1 Li at 2.29 Å. Those two atoms are 2.29 Å apart.", "relaxation_energy_eV": {"HSE06": 1.32, "DD-r²SCAN": 1.36, "HISS": 1.36, "r²SCAN": 1.26}, "phonon_energy_meV": {"HSE06": 48, "DD-r²SCAN": 51, "HISS": 49, "r²SCAN": 48}, "Huang_Rhys_factor": {"HSE06": 23.0, "DD-r²SCAN": 23.0, "HISS": 24.0, "r²SCAN": 22.0}}, {"charge": 0, "net_spin_μB": 1, "structure_in_HSE06": "One Li lies between the sites, with 3 O at 1.98 to 2.05 Å, 1 C at 2.00 Å and 2 Si at 2.54 to 2.61 Å. One C lies on a 2-fold site of O, with 2 Si at 1.75 Å and 1 Li at 2.00 Å. Those two atoms are 2.00 Å apart.", "relaxation_energy_eV": {"HSE06": 1.37, "DD-r²SCAN": 1.41, "HISS": 1.41, "r²SCAN": 1.32}, "phonon_energy_meV": {"HSE06": 51, "DD-r²SCAN": 55, "HISS": 53, "r²SCAN": 51}, "Huang_Rhys_factor": {"HSE06": 23.0, "DD-r²SCAN": 22.0, "HISS": 23.0, "r²SCAN": 22.0}}], "electron_capture": {"reaction": "C_O–Li_i(+1) + e⁻ → C_O–Li_i(0)", "centre": "attractive", "energy_released_eV": {"HSE06": 4.39, "DD-r²SCAN": 5.3, "HISS": 4.74, "r²SCAN": 4.03}, "barrier_rests_on_an_extended_curve_in": "HISS", "barrier_on_the_curves_eV": {"DD-r²SCAN": "over 2.5"}, "Marcus's_barrier_eV": {"HSE06": 1.73, "DD-r²SCAN": "over 2.5", "HISS": 2.03, "r²SCAN": 1.45}, "emitted_light_eV": {"HSE06": 3.02, "DD-r²SCAN": 3.9, "HISS": 3.33, "r²SCAN": 2.71}, "its_width_at_0_K_eV": {"HSE06": 0.71, "DD-r²SCAN": 0.73, "HISS": 0.73, "r²SCAN": 0.7}, "absorbed_light_that_frees_the_carrier_eV": {"HSE06": 5.71, "DD-r²SCAN": 6.66, "HISS": 6.1, "r²SCAN": 5.29}, "doubts_on_the_cross_section": "In HSE06 the capture releases over three times its relaxation energy, where one vibration gives far too little, and other routes usually take over. An attractive centre often captures much faster through its hydrogen-like states.", "direct_multiphonon_cross_section_at_300_K_cm²": {"HSE06": "under 1e-24", "DD-r²SCAN": "under 1e-24", "HISS": "under 1e-24", "r²SCAN": 1e-23}, "in_HSE06": {"coupling_eV_per_u½Å": 0.018, "coupling_taken_at": "C_O–Li_i(0)", "Sommerfeld_factor_at_300_K": 25.0}}, "hole_capture": {"reaction": "C_O–Li_i(0) + h⁺ → C_O–Li_i(+1)", "centre": "neutral", "energy_released_eV": {"HSE06": 3.43, "DD-r²SCAN": 5.28, "HISS": 4.23, "r²SCAN": 2.58}, "barrier_on_the_curves_eV": {"DD-r²SCAN": "over 2.5"}, "Marcus's_barrier_eV": {"HSE06": 0.81, "DD-r²SCAN": "over 2.5", "HISS": 1.46, "r²SCAN": 0.32}, "emitted_light_eV": {"HSE06": 2.12, "DD-r²SCAN": 3.92, "HISS": 2.87, "r²SCAN": 1.32}, "its_width_at_0_K_eV": {"HSE06": 0.69, "DD-r²SCAN": 0.72, "HISS": 0.71, "r²SCAN": 0.68}, "absorbed_light_that_frees_the_carrier_eV": {"HSE06": 4.8, "DD-r²SCAN": 6.68, "HISS": 5.65, "r²SCAN": 3.9}, "direct_multiphonon_cross_section_at_300_K_cm²": {"HSE06": 1.1e-21, "DD-r²SCAN": "under 1e-24", "HISS": "under 1e-24", "r²SCAN": 4.2e-18}, "in_HSE06": {"coupling_eV_per_u½Å": 0.016, "coupling_taken_at": "C_O–Li_i(+1)", "Sommerfeld_factor_at_300_K": 1.0, "coefficient_at_300_K_cm³_per_s": 6.4e-15, "cross_section_cm²": {"150 K": 5.6e-22, "450 K": 4e-21}, "its_activation_energy_near_300_K_eV": 0.06}}, "agreement_between_methods": {"the_level_lies": {"in the gap's lower half": "HSE06, DD-r²SCAN, HISS and r²SCAN"}, "the_lower_barrier_on_the_curves_is": {"the hole's": "HSE06, HISS and r²SCAN", "neither, within 0.05 eV or both too high": "DD-r²SCAN"}, "the_electron's_capture_is": {"inverted": "HSE06, DD-r²SCAN, HISS and r²SCAN"}, "the_hole's_capture_is": {"inverted": "HSE06, DD-r²SCAN, HISS and r²SCAN"}, "range_of_λ_among_the_hybrids_as_percent_of_its_mean": 3}, "atoms_in_HSE06": {"orbital_that_takes_the_carrier": "By Löwdin's projections at x = 0.5 and one k-point, which can make like atoms differ, it has 77% on C1 (mostly p), and 0% on the half of the atoms that is furthest from the defect.", "bonds_and_near_distances_that_change_most_Å_from_+1_to_0": ["Li1–C1 2.293 → 1.995", "Li1–Si1 2.651 → 2.536", "O1–Li1 1.902 → 1.982", "Si2–C1 1.810 → 1.751", "Si1–C1 1.809 → 1.750", "O3–Li1 1.990 → 2.046"], "columns": "atom | place at x = 0, in Å from the defect's middle | move to x = 1, in Å | moments at x = 0 and 1, in μB | Bader charges likewise", "nearest_atoms": ["Li1 | -0.80 0.69 0.46 | 0.03 -0.09 -0.03 | 0.06 0.02 | 0.90 0.89", "C1 | 0.80 -0.69 -0.46 | -0.23 0.03 0.09 | 1.39 0.64 | -1.55 -2.21", "Si2 | 0.61 -1.95 -1.74 | 0.02 0.09 0.10 | 0.14 0.09 | 3.28 3.24", "O1 | 0.77 1.67 0.90 | 0.04 0.05 -0.05 | 0.01 0.01 | -1.70 -1.70", "O2 | -2.32 -0.17 1.28 | -0.04 0.00 0.03 | 0.00 0.00 | -1.69 -1.69", "O3 | -2.25 1.15 -0.82 | -0.03 0.02 0.01 | 0.01 0.00 | -1.69 -1.69"]}, "curves_in_HSE06": {"columns": "x | Q in u½Å | the cell's energy in eV above its own minimum, of C_O–Li_i(+1) | of C_O–Li_i(0). Brackets mark a point that the curve leaves out, as one charge's electrons are changing their state there or before it, and a dash one that wasn't obtained.", "points": ["-1.69 | -3.16 | 2.588 | (6.581)", "-1.22 | -2.29 | 1.392 | 4.716", "-0.79 | -1.49 | 0.595 | 3.168", "-0.38 | -0.71 | 0.138 | 1.925", "0.00 | 0.00 | 0.000 | 1.035", "0.25 | 0.47 | 0.060 | 0.592", "0.50 | 0.94 | 0.243 | 0.267", "0.75 | 1.41 | 0.550 | 0.068", "1.00 | 1.87 | 0.983 | 0.000", "1.36 | 2.55 | 1.837 | 0.148", "1.72 | 3.23 | 2.977 | 0.613", "2.08 | 3.89 | 4.392 | 1.418", "2.43 | 4.56 | (6.096) | 2.626"]}, "host_crystal": {"primitive_cell_Å": ["4.9192 0.0000 0.0000", "-2.4596 4.2602 0.0000", "0.0000 0.0000 5.4160"], "supercell_matrix": [[-2, 1, 0], [-2, -3, 0], [2, 1, 2]], "nearest_image_Å": 13, "means_over_directions_in_r²SCAN": {"optical_permittivity": 2.4, "static_permittivity": 4.5, "mean_longitudinal_optical_phonon_meV": 124}, "masses_of_one_band_and_valley_in_HSE06": {"electron": {"density_of_states": 0.49, "harmonic_mean": 0.49}, "hole": {"density_of_states": 4.2, "harmonic_mean": 3.0}}}, "notes_on_the_results": {"notes_with_values_in_HSE06_unless_they_name_another_method": ["This C_O–Li_i(0) lies 0.22 eV above the lowest that was found at that charge, and so is metastable. The level between the two charges' lowest states is at 3.21 eV from the valence band's edge.", "In the search for starts this pair at +1 lay above its separated parts at every Fermi level, so there it isn't bound, and would last only while they can't move.", "A level that involves a strongly relaxed state can depend on the cell. "]}, "run_times": ["HSE06 relaxation and search for lower electronic states in our DFT code, 4 runs (145 atoms): 19 to 33 s each on one H100.", "HSE06 in our DFT code: both charges' relaxations, the points of both curves, and the searches for lower electronic states (145 atoms): 175 s on one H100.", "HSE06 relaxation of the perfect supercell, and band edges in the primitive cell, in our DFT code (144 atoms): 15 s on one H200.", "HSE06 electron–phonon couplings with the band edges in our DFT code (145 atoms): 134 s on one H100.", "DD-r²SCAN in our DFT code: both charges' relaxations, the points of both curves, and the searches for lower electronic states (145 atoms): 260 s on one H100.", "DD-r²SCAN relaxation of the perfect supercell, and band edges in the primitive cell, in our DFT code (144 atoms): 14 s on one H200.", "HISS in our DFT code: both charges' relaxations, the points of both curves, and the searches for lower electronic states (145 atoms): 268 s on one H100.", "HISS relaxation of the perfect supercell, and band edges in the primitive cell, in our DFT code (144 atoms): 24 s on one H200.", "r²SCAN in our DFT code: both charges' relaxations, the points of both curves, and the searches for lower electronic states (145 atoms): 905 s on 32 vCPUs (AMD EPYC 9755).", "r²SCAN relaxation of the perfect supercell, and band edges in the primitive cell, in our DFT code (144 atoms): 10 s on 32 vCPUs (AMD EPYC)."]}